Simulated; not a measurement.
{"formula": "NaCrNpO6", "space_group": "C2/c", "property": "refractive index and optical absorption", "method": {"name": "r²SCAN by independent particles, moved to HSE06's gap, without excitons, local fields, phonons or spin–orbit coupling", "program": "dft", "known_error": "We have no test on magnets, and in our tests on 54 other crystals with direct gaps over 1.2 eV, it missed the refractive index measured below the gap by 3% on average."}, "notes": ["HSE06 can hold up moments and open a false gap in a compound that is really a metal, as many with one d electron or a mixed valence are.", "The onsets share the error of HSE06's gap. In our tests on 44 magnetic insulators of 3d metals, HSE06 missed the measured gap, mostly an edge of absorption, by 0.7 eV on average, and was usually too wide.", "The remaining notes are on the crystal's structure and ground state.", "r²SCAN can choose the wrong magnetic order, or give one to a crystal that really has none."], "caution": "Some of these results are doubtful; see the notes after them.", "structure": {"cell": {"a": 5.394, "b": 8.905, "c": 9.939, "beta": 91.13}, "sites": [["Na", "4a", 0, 0, 0], ["Cr", "4e", 0, 0.3167, 0.25], ["Np", "4e", 0, 0.6634, 0.25], ["O", "8f", 0.1302, 0.4953, 0.3539], ["O", "8f", 0.1611, 0.1908, 0.3583], ["O", "8f", 0.1886, 0.1839, 0.8504]], "relaxed_in": "r²SCAN", "starting_structure": "a calculated one from the Alexandria database"}, "values": {"refractive_index_at_long_wavelengths": 2.22, "electronic_permittivity": 4.95, "refractive_index_at_589_nm": 2.38, "refractive_index_at_589_nm_by_polarisation": {"at 11° from c": 2.02, "along b": 2.47, "at 12° from a": 2.61}, "birefringence_at_long_wavelengths": 0.451, "birefringence_at_589_nm": 0.586, "abbe_number": null, "onset_of_direct_absorption_at_1_per_μm_eV": 2.39, "onset_above_band_gap_eV": 0.18, "onset_of_direct_absorption_at_10_per_μm_eV": 3.28, "direct_absorption_at_589_nm_per_μm": 0, "efficiency_of_an_ideal_solar_cell_0.5_μm_thick_by_direct_absorption_percent": 13.2}, "ground_state": {"method": "r²SCAN", "program": "dft", "energy_above_hull_meV_per_atom": 150, "magnetic_order": "ferromagnetic", "kind_of_order_is_decided_in_this_method": false}, "notes_on_the_results": {"notes": ["Every transition is moved up by 2.04 eV, which makes the least direct gap 2.32 eV, as in HSE06. The band gap in HSE06 is 2.22 eV, and without phonons nothing is absorbed between the two.", "The transition across r²SCAN's least direct gap, at Γ, is forbidden or nearly so: its Kane energy 2|p|²/m is under 0.01 eV. No transition at that point up to 3.0 eV higher has a mean Kane energy of 1 eV.", "Some polarisation reaches 1 per μm at 2.38 eV, and at 2.46 eV all of them do, a spread of 0.09 eV. The first polarisation lies along b and the last nearly perpendicular to the ab plane, 90° apart.", "Up to 9 eV, the mean ε₂, smoothed by 0.1 eV, has 6 peaks, of which the lowest in energy and the most prominent are 0.91 at 2.6 eV, 4.4 at 4.5 eV, 5.0 at 5.8 eV and 5.6 at 8.4 eV.", "The mean index rises by 0.2592 from 656 to 486 nm, for an Abbe number of 5.3, which doesn't count, since the crystal absorbs at or near those wavelengths.", "Sunlight (AM1.5G) offers 10.3 mA/cm² above the band gap of 2.22 eV, of which a film 500 nm thick on a mirror, with no reflection at its front, absorbs 7.5 by direct transitions. With only the radiative loss of a perfect absorber with that gap, a film's efficiency would be 13.2%. That is as uncertain as the absorption near the edge.", "The shift exceeds the gap that it corrects, so the strength of the absorption near the edge is uncertain. Where that absorption is strong, the index is uncertain too, even at long wavelengths. In a magnet one shift for all transitions is crude, and those within an ion's own shell, which colour many such crystals, are missing. If p, d or f levels of Np form a band edge, spin–orbit coupling mixes them, which can brighten a weak or forbidden transition, though not one that parity forbids, and can shrink the spread between polarisations. r²SCAN misplaces the f levels of Np, so the transitions from or to them are unreliable.", "The remaining notes are on the crystal's structure and ground state.", "The crystal's relaxation began in space group P-31c with 18 atoms in the primitive cell, and didn't keep that symmetry.", "The magnetic order is undecided, since the lowest states are too close to rank with confidence.", "Without a U, the gap in r²SCAN of a compound with moments on an open d shell can be several times too narrow."]}, "run_times": {"this_property": ["HSE06 single point with band energies (18 atoms, 32 k-points, bands at 4 k-points, spin-polarised): 5.0 min on 16 vCPUs (Intel Xeon).", "r²SCAN single point with independent-particle optics, 2 runs (18 atoms, 180 k-points, spin-polarised): 58 s (1 k-point for the optics, 55 empty bands) and 11 min (87 empty bands, k·p interpolation between the k-points) on 16 vCPUs (Intel Xeon).", "Together these used 4.5 vCPU-hours."]}}